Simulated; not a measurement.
{"formula": "MgCuP", "space_group": "Pnma", "property": "vacancy", "of": {"defect": "P vacancy", "charge": 0}, "method": {"name": "r²SCAN supercell, relaxed in a fixed cell", "program": "dft", "known_error": "In 25 pure metals the vacancy's energy was 0.3 eV from the measured one on average and up to 1.1 eV off, and five vacancies other than O's in compounds with a gap were 0.2 to 1.1 eV too low; no alloy or metallic compound was checked, and of magnetic compounds only two oxides, whose O vacancies were 0.3 and 0.9 eV too high."}, "notes": ["It is in a supercell of 72 atoms that repeats every 10.3 Å.", "In the compound the chemical potential of P is at most its element's, and wherever it is lower, the vacancy costs less by as much.", "Only the neutral defect was calculated, though in a crystal with a gap a charged one may cost less."], "caution": "The crystal's structure or ground state is in some doubt; see the notes after the results.", "structure": {"cell": {"a": 6.494, "b": 3.824, "c": 7.089}, "sites": [["Mg", "4c", 0.0311, 0.25, 0.1802], ["Cu", "4c", 0.1253, 0.25, 0.5615], ["P", "4c", 0.2537, 0.25, 0.8785]], "relaxed_in": "r²SCAN", "starting_structure": "a calculated one from the Materials Project"}, "values": {"formation_energy_with_its_atom_put_in_its_element_eV": 2.9, "the_same_with_no_atom_moved_eV": 3.03, "element_as": "black P (space group Cmce; measured enthalpies usually start from red P or else from white P, which lies higher)", "change_of_net_moment_muB": 1.0}, "ground_state": {"method": "r²SCAN", "program": "dft", "energy_above_hull_meV_per_atom": 0, "magnetic_order": "none"}, "notes_on_the_results": {"notes": ["Relaxing moves the nearest atoms: 4 Cu by between 0.05 Å inwards and 0.07 Å outwards; 5 Mg by 0.05 to 0.15 Å inwards.", "The crystal's gap in r²SCAN is 0.21 eV, and the vacancy leaves 1.0 electrons in it, about 0.1 eV above the valence band.", "A learned potential (PET-OMat) gave DFT its first guess, and found no other low minimum by pushing the atoms around this vacancy.", "The remaining notes are on the crystal's structure and ground state.", "In r²SCAN, a gap as narrow as this crystal's is often half the real one, or less."]}, "run_times": {"this_property": ["The learned potential PET-OMat, relaxations of a supercell with a vacancy (71 atoms, 1 defect position): 31 s on 16 vCPUs (Intel Xeon).", "r²SCAN relaxation in a fixed cell, 3 runs (12 k-points): from 47 s (71 atoms, 4 steps) to 2.2 min (71 atoms, spin-polarised, 6 steps) on 16 vCPUs (AMD EPYC), summing to 3.9 min.", "r²SCAN single point, 5 runs: from 13 s (12 atoms, 270 k-points) to 3.2 min (71 atoms, 45 k-points, spin-polarised) on 16 vCPUs (AMD EPYC), summing to 7.1 min.", "r²SCAN single point (12 atoms, 72 k-points): 8 s on 4 vCPUs (AMD EPYC).", "Together these used 3.1 vCPU-hours.", "Its runs, timed or not, include those on the perfect crystal, but not any shared ones behind its element's energy."]}}